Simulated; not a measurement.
{"formula": "ZnSnSb2", "space_group": "I-42d", "property": "relaxed structure and ground state", "method": {"name": "BLYP", "program": "dft", "in_general": "The crystal is relaxed with density functional theory in a plane-wave PAW code, using BLYP, a GGA functional, with spin. DFT starts from a learned potential's guess (PET-MAD or PET-OMat) where that lies near the starting structure, and from the starting structure too where the guess goes far. A few collinear magnetic orders are tried wherever a moment survives, and the relaxation keeps the starting symmetry unless such an order lowers it. All this is at 0 K, for perfectly ordered crystals, without zero-point energy, spin–orbit coupling, a Hubbard U or long-range dispersion forces."}, "structure": {"cell": {"a": 6.532, "c": 13.121}, "sites": [["Zn", "4a", 0, 0, 0], ["Sn", "4b", 0, 0, 0.5], ["Sb", "8d", 0.2258, 0.25, 0.125]], "relaxed_in": "BLYP", "starting_structure": "a calculated one from the Materials Project", "before_relaxation": {"space_group": "I-42d", "cell": {"a": 6.312, "c": 12.686}, "sites": [["Zn", "4a", 0, 0, 0], ["Sn", "4b", 0, 0, 0.5], ["Sb", "8d", 0.2242, 0.25, 0.125]]}}, "values": {"volume_Å3_per_atom": 34.98, "density_g_per_cm3": 5.07, "formation_energy_eV_per_atom": -0.115, "band_gap_eV": 0.0, "magnetic_order": "none"}, "notes_on_the_results": {"notes": ["Relaxed ZnSnSb₂: space group I-42d, 8 atoms in the primitive cell, 34.98 Å³ per atom, 5.07 g/cm³", "Neighbours: Zn has 4 Sb at 2.74 Å [tetrahedron]. Sn has 4 Sb at 2.93 Å [tetrahedron]. Sb has 2 Zn at 2.74 Å and 2 Sn at 2.93 Å.", "Formation energy: −0.115 eV per atom, from hcp Zn (space group P6_3/mmc), grey Sn (space group Fd-3m) and rhombohedral Sb (space group R-3m).", "Magnetism: no moments survive from a start with parallel spins.", "Band gap (BLYP): none, or under 0.05 eV, as the valence and conduction bands touch or nearly do. They are at most 0.01 eV apart, and the search goes no further. The density of states at the Fermi level, averaged over about 0.1 eV, is 0.02 per eV per atom."]}, "run_times": {"this_calculation": ["BLYP single point, 4 runs (8 atoms): from 12 s (147 k-points, spin-polarised, light settings) to 33 s (392 k-points) on 4 vCPUs, summing to 74 s.", "BLYP relaxation (8 atoms, 147 k-points, 5 steps): 35 s on 4 vCPUs (AMD EPYC).", "BLYP single point with band energies, 3 runs (8 atoms, 144 k-points): from 8 s (bands at 5 k-points) to 54 s (bands at 90 k-points) on 4 vCPUs, summing to 73 s.", "BLYP single point with band energies (8 atoms, 144 k-points, bands at 278 k-points): 21 s on 16 vCPUs (AMD EPYC).", "Together these used 18 vCPU-minutes."]}}